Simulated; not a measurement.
{"material": "amorphous Ti₁₃Te₈₇ oxide", "nominal_atomic_percent": {"O": 66.67, "Te": 29.0, "Ti": 4.33}, "how_its_cells_were_made": "The learned potential PET-MAD-S 1.6 cooled 6 melts of about 100 atoms (starting temperature 2700 to 3300 K) at 59 to 72 K/ps, with its pressure corrected to DFT's, to 45% of their starting temperature, and then to 300 K in a few ps. VASP, in r²SCAN+rVV10 without spin, then relaxed each glass's atoms and volume at 0 K. Springs kept the hot anions from pairing. So fast a quench leaves more disorder than a real glass has, and the composition may really crystallise or unmix.", "cells": 6, "density": {"method": "The volume that VASP's r²SCAN+rVV10 gave after the learned potential's quench.", "known_error": "It was 4% from the measured density (root mean square) in 45 oxide glasses and dense films.", "g_per_cm3": 5.42}, "thermal_conductivity": {"method": "Calculated by the harmonic theory of Allen and Feldman, in r²SCAN+rVV10 without spin, by our plane-wave PAW DFT code. That relaxed each cell's atoms again at its volume, to 0.003 eV/Å, and found its force constants by perturbation theory, at 500 eV and Γ. They were interpolated to 4×4×4 wavevectors, with the long-ranged forces of the Born charges. A mode's diffusivity sums its couplings to the others by the heat flux, and we gave that sum's delta function a Gaussian's standard deviation of 0.94 to 0.97 meV, which is four spacings of the lower half of the modes. The modes have Bose–Einstein statistics, and the structure is frozen at every temperature. Anharmonicity, the long free paths of sound waves, any electrons' heat and a film's interfaces are left out.", "known_error": "It usually reads low, and it failed its check on films. For about 55 bulk oxide glasses at room temperature, it gave a median 0.8 of the measured value, and 0.65 to 1.1 for eight in ten. About a quarter of those were measured as diffusivities, which we multiplied by our own heat capacities. For 19 oxide and nitride films the median was 0.8 too, but that range was 0.5 to 1.6, and it predicted the changes between one laboratory's films no better than assuming none. In–Zn and In–Ga–Zn oxides read 0.45 to 0.75, and no oxide of Hf or Zr could be checked. Other temperatures are nearly unchecked, and the cold values can be much lower still, as Si₃N₄'s was at 100 K.", "numerical_tests": "In tests on three to fourteen oxide cells each, other k-points, a higher cutoff or HSE06 moved the value at 300 K by under 2%. Twice the atoms moved Al₂O₃'s by 2%, and SiO₂'s by −1 ± 8%. VASP's force constants, with our own sum, agreed within 3% in two cells.", "cautions": ["Some of these results are doubtful; see the notes after them."], "at_300_k_w_per_m_k": 0.568, "its_standard_error_over_the_cells": 0.01, "by_cell_at_300_k_w_per_m_k": {"1": 0.61, "2": 0.564, "3": 0.6, "4": 0.524, "5": 0.573, "6": 0.536}, "thermal_diffusivity_at_300_k_mm2_per_s": 0.268, "by_temperature_w_per_m_k": {"100 K": 0.316, "150 K": 0.413, "200 K": 0.482, "250 K": 0.532, "300 K": 0.568, "400 K": 0.614, "500 K": 0.639, "600 K": 0.655}, "notes_on_the_results": {"cautions": ["In cells 1, 4 and 6, some interpolated modes away from Γ are imaginary, and are left out."]}}, "minimum_thermal_conductivity": {"method": "Cahill and Pohl's formula, for comparison, with the speeds of sound from Voigt's averages of VASP's r²SCAN+rVV10 elastic constants. For those a learned potential proposed how the ions follow a strain.", "known_error": "For about 75 oxides and nitrides, the value at 300 K was a median 1.0 times the measured one, and 0.7 to 1.6 for eight in ten. Such cells' Young's moduli average about a fifth under the measured ones, so the speeds are probably a tenth low.", "longitudinal_and_transverse_speeds_km_per_s": [3.31, 1.87], "at_300_k_w_per_m_k": 0.61, "at_high_temperature_w_per_m_k": 0.64}, "thermodynamics": {"method": "Our harmonic sums over the same r²SCAN+rVV10 modes of our DFT code, at constant volume.", "known_error": "They weren't checked against measurements. They leave out anharmonicity, expansion, the glass transition and the configurational entropy.", "heat_capacity_j_per_g_k": {"100 K": 0.188, "150 K": 0.263, "200 K": 0.319, "250 K": 0.361, "300 K": 0.391, "400 K": 0.43, "500 K": 0.452, "600 K": 0.466}, "vibrational_entropy_at_300_k_j_per_k_and_mole_of_atoms": 23.3, "zero_point_energy_mev_per_atom": 62.6}, "vibrations": {"method": "Our sums over the same harmonic r²SCAN+rVV10 modes and Allen–Feldman diffusivities of our DFT code, with the cells pooled. A participation ratio is 1 where all atoms share a mode's energy equally.", "known_error": "They weren't checked against measurements. In four cells of various glasses, VASP's wavenumbers agreed within about 5 cm⁻¹ (root mean square). So small a cell describes the lowest band poorly, and overstates a localised mode's participation ratio.", "columns": ["per cent of the modes", "their mean diffusivity in mm²/s", "per cent of the conductivity at 300 K", "their mean participation ratio at Γ", "per cent of the infrared intensity at Γ, by the Born charges of every cell"], "by_wavenumber_per_cm": {"0 to 50": [4.5, 0.545, 11.6, 0.27, 0.6], "50 to 100": [10.6, 0.344, 17.2, 0.29, 2.0], "100 to 150": [9.9, 0.273, 12.5, 0.35, 3.6], "150 to 200": [10.2, 0.252, 11.5, 0.42, 5.6], "200 to 250": [8.5, 0.24, 8.9, 0.4, 7.9], "250 to 300": [8.4, 0.26, 9.1, 0.38, 9.0], "300 to 350": [7.0, 0.259, 7.2, 0.35, 9.1], "350 to 400": [6.1, 0.23, 5.1, 0.29, 6.4], "400 to 450": [5.9, 0.174, 3.5, 0.22, 6.1], "450 to 500": [4.4, 0.151, 2.1, 0.17, 5.7], "500 to 550": [3.1, 0.15, 1.3, 0.13, 6.9], "550 to 600": [4.1, 0.189, 2.0, 0.15, 10.8], "600 to 650": [4.7, 0.228, 2.5, 0.2, 10.4], "650 to 700": [3.3, 0.279, 2.0, 0.21, 6.3], "700 to 750": [3.7, 0.26, 1.9, 0.2, 4.6], "750 to 800": [3.4, 0.208, 1.2, 0.16, 3.1], "800 to 850": [1.7, 0.152, 0.4, 0.09, 1.3], "850 to 900": [0.4, 0.036, 0.0, 0.04, 0.5], "900 to 950": [0.1, 0.009, 0.0, 0.02, 0.1]}}, "dielectric_response": {"method": "Perturbation theory in r²SCAN+rVV10 by our DFT code, on a shifted 2×2×2 mesh, with the ions' part from the harmonic modes at Γ. One soft mode can dominate that part in a cell, so these are medians over every cell.", "known_error": "These weren't themselves checked against measurements. In 356 oxide cells both constants were a median 2% above those of a method in VASP, whose static constant erred by about 25% against measured oxides. That one was 1.6 to 1.8 times too high for five of nine films with much La or Zr, and only 0.4 to 0.6 of the four highest measured constants, those of Nb₂O₅, SrTa₂O₆, LaLuO₃ and a bismuth borate.", "electronic_dielectric_constant": 4.75, "static_dielectric_constant": 29.6, "mean_born_charges_e": {"O": -2.32, "Te": 4.5, "Ti": 5.42}}, "run_times": ["r²SCAN+rVV10 relaxation, perturbation theory with a field and Allen–Feldman sums in our DFT code, 6 runs (99 to 102 atoms): 585 to 842 s each on 16 vCPUs (AMD EPYC)."]}